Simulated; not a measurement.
{"formula": "C15H8BrNS2", "space_group": "P-1", "property": "Bader charges", "method": {"name": "r²SCAN+rVV10, with Bader's analysis of the density", "program": "our DFT code", "known_error": "In our tests on over 100 crystals, our DFT code's and VASP's mean charges of an element differed by 0.01 e in the median, and by about 0.3 e at most, in perchlorates, where our DFT code's match a calculation with all the electrons."}, "notes": ["Sites are numbered by element in the order of the structure's list, and are given only where an element's atoms differ by 0.05 e or more.", "A Bader charge is not an oxidation state: in a salt it's usually smaller, and in an alloy it also counts how the atoms share the space.", "Our own script averages the atoms' charges, and gives any maximum of the density on a bond between two like atoms of a non-metal or metalloid to those atoms.", "The remaining notes are on the crystal's structure and ground state.", "In a crystal of molecules, the gap in r²SCAN+rVV10 was typically 35 to 45% narrower than by G₀W₀ in our tests."], "structure": {"cell": {"a": 6.865, "b": 6.936, "c": 13.515, "alpha": 88.35, "beta": 89.91, "gamma": 79.36}, "sites": [["C", "2i", 0.0044, 0.2562, 0.1798], ["C", "2i", 0.019, 0.2482, 0.5662], ["C", "2i", 0.0281, 0.7424, 0.004], ["C", "2i", 0.0551, 0.2366, 0.6671], ["C", "2i", 0.0893, 0.2217, 0.0862], ["C", "2i", 0.1041, 0.7196, 0.2677], ["C", "2i", 0.1056, 0.7196, 0.1619], ["C", "2i", 0.1205, 0.2253, 0.2646], ["C", "2i", 0.1746, 0.6971, 0.4707], ["C", "2i", 0.2936, 0.152, 0.0795], ["C", "2i", 0.2954, 0.6628, 0.1243], ["C", "2i", 0.2982, 0.6645, 0.306], ["C", "2i", 0.3227, 0.1573, 0.2555], ["C", "2i", 0.3349, 0.6539, 0.4073], ["C", "2i", 0.4109, 0.1187, 0.1638], ["H", "2i", 0.0549, 0.2553, 0.3366], ["H", "2i", 0.1419, 0.2142, 0.5152], ["H", "2i", 0.1534, 0.6891, 0.8128], ["H", "2i", 0.204, 0.1929, 0.6964], ["H", "2i", 0.2006, 0.6885, 0.5499], ["H", "2i", 0.3588, 0.1262, 0.007], ["H", "2i", 0.4311, 0.9357, 0.8417], ["H", "2i", 0.4849, 0.6144, 0.4359], ["N", "2i", 0.0423, 0.2365, 0.9063], ["S", "2i", 0.288, 0.6645, 0.9983], ["S", "2i", 0.478, 0.6139, 0.2132], ["Br", "2i", 0.4842, 0.1231, 0.3708]], "relaxed_in": "r²SCAN+rVV10", "starting_structure": "a measured one from the Crystallography Open Database"}, "values": {"mean_charges_e": {"C": 0.02, "H": 0.06, "N": -1.27, "S": 0.28, "Br": -0.09}, "charges_of_unlike_sites_e": {"C1": -0.02, "C2": -0.03, "C3": 0.52, "C4": -0.02, "C5": 0.02, "C6": 0.02, "C7": 0.57, "C8": 0.03, "C9": -0.03, "C10": -0.01, "C11": -0.46, "C12": -0.2, "C13": -0.11, "C14": 0.0, "C15": 0.02}, "mean_basin_volumes_Å3": {"C": 10.4, "H": 7.0, "N": 17.2, "S": 24.4, "Br": 35.7}}, "ground_state": {"method": "r²SCAN+rVV10", "program": "our DFT code", "energy_above_hull_meV_per_atom": 254, "magnetic_order": "none"}, "run_times": {"this_property": ["Our DFT code, r²SCAN+rVV10 single point with Bader charges (54 atoms, 72 k-points): 33 s on 16 vCPUs (AMD EPYC)."]}}